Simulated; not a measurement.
{"formula": "CsRbZn2Sb2", "space_group": "P-3m1", "property": "Bader charges", "method": {"name": "r²SCAN+rVV10, with Bader's analysis of the density", "program": "our DFT code", "known_error": "In our tests on over 100 crystals, our DFT code's and VASP's mean charges of an element differed by 0.01 e in the median, and by about 0.3 e at most, in perchlorates, where our DFT code's match a calculation with all the electrons."}, "notes": ["A Bader charge is not an oxidation state: in a salt it's usually smaller, and in an alloy it also counts how the atoms share the space.", "Our own script averages the atoms' charges, and gives any maximum of the density on a bond between two like atoms of a non-metal or metalloid to those atoms.", "The values leave out spin–orbit coupling.", "The remaining notes are on the crystal's structure and ground state.", "Without spin–orbit coupling, a narrow gap in r²SCAN+rVV10 of a compound of Sb, Te, Hg or Tl can be too wide as well as too narrow.", "With spin–orbit coupling a gap in r²SCAN+rVV10 is usually too narrow, so it needn't be nearer the real one than the gap without."], "structure": {"cell": {"a": 4.535, "c": 11.541}, "sites": [["Cs", "1a", 0, 0, 0], ["Rb", "1b", 0, 0, 0.5], ["Zn", "2d", "1/3", "2/3", 0.2607], ["Sb", "2d", "1/3", "2/3", 0.7407]], "relaxed_in": "r²SCAN+rVV10", "starting_structure": "a calculated one from the Alexandria database"}, "values": {"mean_charges_e": {"Cs": 0.72, "Rb": 0.75, "Zn": 0.18, "Sb": -0.91}, "mean_basin_volumes_Å3": {"Cs": 40.3, "Rb": 30.1, "Zn": 22.9, "Sb": 44.7}}, "ground_state": {"method": "r²SCAN+rVV10", "program": "our DFT code", "energy_above_hull_meV_per_atom": 0, "magnetic_order": "none"}, "run_times": {"this_property": ["Our DFT code, r²SCAN+rVV10 single point with Bader charges (6 atoms, 243 k-points): 25 s on 4 vCPUs (Intel Xeon)."]}}